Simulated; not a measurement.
{"formula": "InGaN2", "space_group": "Pmc2_1", "property": "point defect", "of": {"defect": "N on Ga's site"}, "method": {"name": "r²SCAN supercell at one k-point, searched from several starting structures in PBEsol, corrected for its size, and set against HSE06's band edges", "program": "VASP 6.6.1, with our DFT code for the band edges and the permittivity, and pydefect 0.10.1 for the correction", "known_error": "This sort of defect wasn't checked systematically, but donors' levels deeper than 0.1 eV were 0.4 eV from measured ones on average, and anion vacancies' 0.6 eV; formation energies were 0.5 eV off for Schottky and Frenkel pairs, nearly all in halides, and a like calculation of neutral oxygen vacancies was 0.8 eV off."}, "notes": ["Charges from +2 to 0 were calculated, in a supercell of 64 atoms whose images lie 10.4 Å apart. There, at one mean-value k-point, away from Γ, VASP relaxed nine defect structures with PBEsol, and then, with r²SCAN, the best at each charge that the defect held. A relaxation stops, often at its first step in the second functional, once it is predicted to gain under 4 meV more in the first or 8 meV in the second, and that gain is counted. One that runs out of steps may have up to 50 meV left. The size correction (after Kumagai and Oba) uses a static permittivity of 11.2 to 12.4 by axis.", "Only the nearest neighbours are listed, so longer bonds may be left out."], "caution": "Some of these results are doubtful; see the notes after them.", "structure": {"cell": {"a": 3.344, "b": 5.855, "c": 5.452}, "sites": [["In", "2a", 0, 0.1736, 0], ["Ga", "2b", 0.5, 0.3394, 0.499], ["N", "2a", 0, 0.1838, 0.6014], ["N", "2b", 0.5, 0.3573, 0.1423]], "relaxed_in": "r²SCAN", "starting_structure": "an ordered model of a disordered alloy, made by putting other elements into a structure from the Materials Project or the Crystallography Open Database and relaxing it with the learned potential PET-OMat"}, "values": {"host_band_gap_eV": 1.59, "stable_charges": null, "transition_levels": [{"charges": "+1/0", "above_valence_band_eV": 1.18, "below_conduction_band_eV": 0.4}], "formation_energy_with_fermi_level_at_valence_band_top_eV": {"+1": 5.1, "0": 6.28}, "formation_energy_with_fermi_level_in_mid_gap_eV": null, "growth_for_these_energies": {"chemical_potentials_from_elements_at_0_K_eV": {"N": -0.2, "Ga": -1.11}, "in_equilibrium_with": ["the phases into which the crystal would decompose, in its place", "elemental In", "solid GaN from the Materials Project"]}, "unpaired_electrons": {"+1": 1, "0": 0}, "capture_of_a_carrier": {"charge_before": 0, "captures": "hole", "zero_phonon_line_eV": 1.18, "relaxation_energy_eV": 0.34, "mean_phonon_energy_meV": 77, "huang_rhys_factor": 4.4, "classical_barrier_to_nonradiative_capture_eV": 0.53, "emission_peak_if_radiative_eV": 0.85, "emission_width_at_300_K_eV": 0.4}}, "ground_state": {"method": "r²SCAN", "program": "our DFT code", "energy_above_hull_meV_per_atom": 33, "magnetic_order": "none"}, "notes_on_the_results": {"notes": ["Aligned by the mean electrostatic potential, HSE06's valence-band top lies 0.52 eV below r²SCAN's, and its conduction-band bottom 0.21 eV above r²SCAN's, whose gap is 0.86 eV with the supercell's settings. Unless it is said below, a deep level stays put while those edges move, so its depth changes by that edge's shift.", "At a charge of +1, with one unpaired electron and 81% of the atoms' spin on three N, it has 2 N at 1.35 Å, where Ga had 4 N at 1.94 to 1.98 Å, and lies 0.4 Å off the site. At a charge of 0, it has 2 N at 1.38 Å, where Ga had 4 N at 1.94 to 1.98 Å, and lies 0.4 Å off the site.", "At a charge of +2 it or the atoms near it can rearrange, but the best such structure that was found misses being stable by 0.01 eV where it comes nearest: it has 4 N at 1.49 to 1.60 Å, where Ga had 4 N at 1.94 to 1.98 Å.", "By these energies the crystal can't form from N₂ at 1000 K and 1 bar (−1.03 eV for N), so, of the growths that its competing phases allow, the one that needs the least of that gas is taken, whether or not it is the best. These energies put the crystal 33 meV per atom above its competing phases of other formulas, so it is taken as level with them, which narrows the chemical potentials' range or fixes them.", "At a charge of 0 the defect can capture a hole from the valence-band top, which frees 1.18 eV. The atoms then move, by 1.4 amu^½ Å in mass-weighted distance, and give 0.34 eV to phonons, so the emission peaks at 0.85 eV. Of that relaxation, 0.12 eV is the correction for the cell's size, mostly for the ions' polarisation beyond it. The motion and its forces are only those within the cell. By the forces that set off that motion, the phonons' mean energy is 77 meV, and so the Huang–Rhys factor is 4.4. That makes the band 0.38 eV wide at half its height in the cold, and 0.40 eV at 300 K. The two states' parabolas cross 0.53 eV up, which is the classical barrier to capture without light. Any error in HSE06's gap passes into these energies. Stiff modes rule the phonons' mean energy, so the Huang–Rhys factor is a lower bound. In our tests in GaN, this method's emission peaks were 0.15 to 0.9 eV too low.", "No run was made at a negative charge, since the search stops where PBEsol shows no level of the defect's own for more electrons, so such a state isn't ruled out.", "A separate search, for the crystal's doping limits, found this defect lower, with a formation energy at the valence-band top of 3.64 eV at a charge of +3 and 3.89 eV at +2. So which charges are stable isn't settled, nor is any level or energy that this undercuts.", "These numbers aren't settled, and are only for information. The charges that came out stable are +1 and 0. With the Fermi level at the valence-band top, the formation energy came out at 5.12 eV at a charge of +2. In mid-gap the formation energy came out at 5.89 eV.", "The remaining notes are on the crystal's structure and ground state.", "At its size, the gap in r²SCAN is typically 20 to 40% too narrow, by our tests, and can be under half the real one."]}, "run_times": {"this_property": ["Our DFT code, r²SCAN single point (8 atoms, 90 k-points): 5 s on 4 vCPUs (AMD EPYC).", "Our DFT code, HSE06 single point (8 atoms, 160 k-points): 19 s on 16 vCPUs (AMD EPYC).", "Our DFT code, r²SCAN single point with band energies (8 atoms, 250 k-points, bands at 4 k-points): 8 s on 4 vCPUs (AMD EPYC).", "Our DFT code, r²SCAN DFPT Γ-point phonons, permittivity and Born charges with their ground state (8 atoms, 224 k-points, further k-points of its own for the field's response): 33 s on 16 vCPUs (AMD EPYC).", "pydefect, finite-size charge corrections, 8 runs: 2 to 3 s each on 4 vCPUs (AMD EPYC), summing to 23 s.", "Its runs, timed or not, include those on the perfect crystal, and any on an element, but not those behind its hull of competing phases."]}}